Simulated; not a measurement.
{"formula": "Tl3Ce2PrS6", "space_group": "C2/m", "property": "magnetic ground state among collinear orders", "method": {"name": "r²SCAN+rVV10", "program": "our DFT code", "known_error": "On compounds of Ce, Yb and the actinides in our tests, it told rightly whether a magnet has a net moment or is an antiferromagnet in 29 of 41, and gave moments to 30 of 43 that have no magnetic order. Its competing phases and elements may have used any of our builds. Put on one zero, their energies agreed within 0.13 meV per atom in nine of ten, but about one magnetic run in fifty ended in another state."}, "notes": ["The moments are spins alone, and a site's is that within a sphere whose radius is about 0.4 of its atom's shortest bond.", "Pr is calculated as trivalent, with its 4f electrons held in the core, so their moment and levels are left out. Its PAW file is pslibrary's, regenerated with an added f projector that was set by agreement with VASP.", "r²SCAN leaves the 4f electron of trivalent Ce at the Fermi level, which can make an insulator a metal. A partly filled 4f shell has several states in r²SCAN, and a calculation can end in one that is up to 0.1 eV per atom above the lowest.", "The ground state leaves out spin–orbit coupling, which may narrow or close its gap.", "The moment on Ce is the spin alone, without the orbital moment, which opposes the spin and is usually larger."], "caution": "Some of these results are doubtful; see the notes after them.", "values": {"magnetic_order_without_the_4f_moments_of_Pr": "ferromagnetic", "kind_of_order_is_decided_in_this_method": false, "net_moment_without_the_4f_moments_of_Pr_μB_per_formula_unit": 2.0, "magnetisation_without_the_4f_moments_of_Pr_T": 0.069, "site_moments_without_the_4f_moments_of_Pr_μB": {"Ce": 0.99}, "list_of_orders": [{"order": "spins opposed in all of the Ce–Ce pairs at 4.19 Å and all at 7.78 Å", "energy_meV_per_magnetic_atom": -0.1}, {"order": "spins opposed in all of the Ce–Ce pairs at 4.19 Å and none at 7.78 Å", "energy_meV_per_magnetic_atom": -0.1}, {"order": "spins opposed in none of the Ce–Ce pairs at 4.19 Å and all at 7.78 Å", "energy_meV_per_magnetic_atom": -0.1}, {"order": "parallel spins", "energy_meV_per_magnetic_atom": 0}]}, "structure": {"cell": {"a": 7.26, "b": 12.575, "c": 7.779, "beta": 108.13}, "sites": [["Tl", "2a", 0, 0, 0], ["Tl", "4g", 0, 0.3335, 0], ["Ce", "4h", 0, 0.1667, 0.5], ["Pr", "2d", 0, 0.5, 0.5], ["S", "4i", 0.2346, 0, 0.7072], ["S", "8j", 0.2363, 0.3328, 0.7074]], "relaxed_in": "r²SCAN+rVV10", "starting_structure": "a calculated one from the Alexandria database"}, "ground_state": {"method": "r²SCAN+rVV10", "program": "our DFT code", "energy_above_hull_meV_per_atom": 0}, "notes_on_the_results": {"notes": ["By their coarse meshes of k-points, the list's energies can be several meV off.", "The magnetic order is undecided, since the lowest states are too close to rank with confidence. One of them has opposed spins and no net moment, and the values are for another.", "No state is clearly lower than this one, of those found from 13 collinear starts. The list's distances and energies, per Ce, are from rougher runs with fewer k-points, on the structure relaxed from parallel spins. With the two compared states relaxed and with the full k-points, the lowest of them lies 0.1 meV per Ce below this state, which is too little to count. The gap depends on the order: in r²SCAN+rVV10 and on the same k-points, another state, with opposed spins and no net moment, has a gap that is 0.13 eV wider. The list leaves out further states, from +0.3 up.", "Its bands and formation energy have no values with spin–orbit coupling, since VASP, which has to add it for this crystal, doesn't find our DFT code's gap, or its lack of one.", "Beside the open 4f shell of trivalent Ce, the gap in r²SCAN+rVV10 usually opens at the 4f levels, and one of this size was typically a third of HSE06's in our tests."]}}